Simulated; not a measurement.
{"series": "Cu(dmap)2* → Cu(CH3N(CH3)CH2C(CH3)O)(dmap)* + H* (dmap is 1-dimethylamino-2-propoxide, C5H12NO), on the clean faces of conductors", "what_changes": "the face", "about": "These values are gathered from the members' own records, and the series may have further members that aren't given here. A pair of members is compared in the methods that have both. The methods disagree on it if two put it in opposite orders, each by more than any stated margin, and it's otherwise too close to tell if one is within that margin. Signs are counted likewise. A percentage is null where the mean size is within the margin. Agreement between methods doesn't show that they're right.", "quantities": [{"quantity": "the reaction's energy, in eV", "methods_and_checks": ["Plane-wave PAW DFT. rev-vdW-DF2 made the structures and vibrations, from starts that learned potentials proposed, and r²SCAN+rVV10, optB88-vdW and RPBE are single points on those structures. optB88-vdW is close kin to rev-vdW-DF2, so their agreement shows little, and RPBE has no dispersion, so it binds large fragments too weakly. A star marks what is adsorbed. Each fragment is alone in its cell on a clean face, where a film that grows is crowded and rough. Energies are electronic, with no zero-point energy unless they say so. Against 9 binding energies of H, O and small molecules on Ru, Rh and Ir, derived from measurements, the mean absolute error was 0.33 eV (29% of the mean size) in rev-vdW-DF2, 0.49 (43%) in r²SCAN+rVV10, 0.33 (29%) in optB88-vdW and 0.29 (25%) in RPBE. In rev-vdW-DF2, all of them were too strong. RPBE's error is mostly that of NH₃ and two alkanes, which it binds too weakly or not at all. In rev-vdW-DF2, 7 differences between them of over 0.2 eV (0.61 on average) were 25% off, and 100% had the right sign. So rev-vdW-DF2 missed our pass mark (0.2 eV and 25%, with differences under 50% off and 85% right in sign). Trends between faces are barely tested. No measured case had a halogen, a precursor or a large ligand, or was on Mo or a compound. In all 26 whole reactions that were checked against tabulated enthalpies (of metal halides, carbonyls and RuO₄), all four methods put the way from the gaseous precursor to the film too far uphill, by a mean 1.6 to 1.9 eV a molecule (47% to 57% of the mean size). Their spread doesn't show this error, and how it's shared among the steps is unknown."], "members": [{"member": "Cu(111)", "rev-vdW-DF2": 0.14, "r²SCAN+rVV10": 0.08, "optB88-vdW": 0.21, "RPBE": -0.06}, {"member": "η₂-CuAl(001)", "rev-vdW-DF2": 0.67, "r²SCAN+rVV10": 0.83, "optB88-vdW": 0.63, "RPBE": 0.85}, {"member": "θ-CuAl₂(001)", "note": "Cu(dmap)2* is 0.27 eV higher in rev-vdW-DF2 in the lowest pose found with no bond past the usual limit. Cu(CH3N(CH3)CH2C(CH3)O)(dmap)* is 0.19 eV higher in rev-vdW-DF2 in the lowest pose found with no bond past the usual limit.", "rev-vdW-DF2": 0.27, "r²SCAN+rVV10": 0.46, "optB88-vdW": 0.16, "RPBE": 0.36}, {"member": "θ-CuAl₂(101)", "rev-vdW-DF2": 0.53, "r²SCAN+rVV10": 0.25, "optB88-vdW": 0.61, "RPBE": 0.89}], "agreement": {"margin": 0.05, "all methods but RPBE": {"on_each_member's_sign": {"agree": 4, "disagree": 0}, "on_each_pair's_order": {"agree": 3, "disagree": 1, "too_close_to_tell": 2}}, "all methods": {"on_each_member's_sign": {"agree": 3, "disagree": 1}, "on_each_pair's_order": {"agree": 3, "disagree": 1, "too_close_to_tell": 2}}, "r²SCAN+rVV10 against rev-vdW-DF2": {"on_each_member's_sign": {"agree": 4, "disagree": 0}, "on_each_pair's_order": {"agree": 5, "disagree": 1}, "mean_difference": 0.0025, "mean_absolute_difference_as_percent_of_the_mean_size": 42.9, "mean_absolute_difference_in_changes_between_members_as_percent_of_their_mean_size": 88.1}, "optB88-vdW against rev-vdW-DF2": {"on_each_member's_sign": {"agree": 4, "disagree": 0}, "on_each_pair's_order": {"agree": 4, "disagree": 0, "too_close_to_tell": 2}, "mean_difference": 0.0, "mean_absolute_difference_as_percent_of_the_mean_size": 18.6, "mean_absolute_difference_in_changes_between_members_as_percent_of_their_mean_size": 36.8}, "RPBE against rev-vdW-DF2": {"on_each_member's_sign": {"agree": 3, "disagree": 1}, "on_each_pair's_order": {"agree": 5, "disagree": 0, "too_close_to_tell": 1}, "mean_difference": 0.107, "mean_absolute_difference_as_percent_of_the_mean_size": 51.6, "mean_absolute_difference_in_changes_between_members_as_percent_of_their_mean_size": 95.7}}}, {"quantity": "the barrier, as the rise from the reactants to the highest of them, the top and the products, in eV", "methods_and_checks": ["Plane-wave PAW DFT. rev-vdW-DF2 made the structures and vibrations, from starts that learned potentials proposed, and r²SCAN+rVV10, optB88-vdW and RPBE are single points on those structures. optB88-vdW is close kin to rev-vdW-DF2, so their agreement shows little, and RPBE has no dispersion, so it binds large fragments too weakly. A star marks what is adsorbed. Each fragment is alone in its cell on a clean face, where a film that grows is crowded and rough. Energies are electronic, with no zero-point energy unless they say so. Against 15 barriers of small molecules on Ru, Rh, Ir and NiAl, derived from measurements (three are those of functionals that match molecular beams, one of them RPBE), the mean absolute error was 0.41 eV (46% of the mean size) in rev-vdW-DF2, 0.50 (55%) in r²SCAN+rVV10, 0.35 (39%) in optB88-vdW and 0.16 (18%) in RPBE. On average rev-vdW-DF2 put the 7 from the gas 0.56 eV (77%) too low, the 5 splittings on the surface 0.29 eV (31%) too low and the 3 recombinations 0.28 eV (22%) too high. In rev-vdW-DF2, 29 differences between them of over 0.2 eV (0.87 on average) were 58% off, and 86% had the right sign. So rev-vdW-DF2 missed our pass mark (0.2 eV and 25%, with differences under 50% off and 85% right in sign). RPBE met it. Trends between faces are barely tested. No measured case had a halogen, a precursor or a large ligand, or was on Mo or a silicide. In all 26 whole reactions that were checked against tabulated enthalpies (of metal halides, carbonyls and RuO₄), all four methods put the way from the gaseous precursor to the film too far uphill, by a mean 1.6 to 1.9 eV a molecule (47% to 57% of the mean size). Their spread doesn't show this error, and how it's shared among the steps is unknown."], "members": [{"member": "Cu(111)", "rev-vdW-DF2": 0.81, "r²SCAN+rVV10": 0.78, "optB88-vdW": 0.86, "RPBE": 0.95}, {"member": "η₂-CuAl(001)", "note": "On PET-MAD the molecule broke as it landed in 12 of 112 tries, so it probably also has a faster way to split than this one.", "rev-vdW-DF2": 1.88, "r²SCAN+rVV10": 2.11, "optB88-vdW": 1.87, "RPBE": 1.62}, {"member": "θ-CuAl₂(001)", "note": "Cu(dmap)2* is 0.27 eV higher in rev-vdW-DF2 in the lowest pose found with no bond past the usual limit. Cu(CH3N(CH3)CH2C(CH3)O)(dmap)* is 0.19 eV higher in rev-vdW-DF2 in the lowest pose found with no bond past the usual limit. ", "rev-vdW-DF2": 1.51, "r²SCAN+rVV10": 1.81, "optB88-vdW": 1.43, "RPBE": 1.34}, {"member": "θ-CuAl₂(101)", "note": "On PET-MAD the molecule broke as it landed in 27 of 112 tries, so it probably also has a faster way to split than this one.", "rev-vdW-DF2": 1.56, "r²SCAN+rVV10": 1.67, "optB88-vdW": 1.56, "RPBE": 1.54}], "agreement": {"margin": 0.05, "all methods but RPBE": {"on_each_member's_sign": {"agree": 4, "disagree": 0}, "on_each_pair's_order": {"agree": 5, "disagree": 1}}, "all methods": {"on_each_member's_sign": {"agree": 4, "disagree": 0}, "on_each_pair's_order": {"agree": 5, "disagree": 1}}, "r²SCAN+rVV10 against rev-vdW-DF2": {"on_each_member's_sign": {"agree": 4, "disagree": 0}, "on_each_pair's_order": {"agree": 5, "disagree": 0, "too_close_to_tell": 1}, "mean_difference": 0.152, "mean_absolute_difference_as_percent_of_the_mean_size": 11.6, "mean_absolute_difference_in_changes_between_members_as_percent_of_their_mean_size": 34.0}, "optB88-vdW against rev-vdW-DF2": {"on_each_member's_sign": {"agree": 4, "disagree": 0}, "on_each_pair's_order": {"agree": 5, "disagree": 0, "too_close_to_tell": 1}, "mean_difference": -0.01, "mean_absolute_difference_as_percent_of_the_mean_size": 2.4, "mean_absolute_difference_in_changes_between_members_as_percent_of_their_mean_size": 12.3}, "RPBE against rev-vdW-DF2": {"on_each_member's_sign": {"agree": 4, "disagree": 0}, "on_each_pair's_order": {"agree": 5, "disagree": 0, "too_close_to_tell": 1}, "mean_difference": -0.0775, "mean_absolute_difference_as_percent_of_the_mean_size": 10.2, "mean_absolute_difference_in_changes_between_members_as_percent_of_their_mean_size": 41.4}}}]}